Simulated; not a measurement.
{"formula": "CaSc2O4", "space_group": "Fd-3m", "property": "point defect", "of": {"defect": "Sc on Ca's site"}, "method": {"name": "DD-RSH-CAM supercell at one k-point, with the atoms held where r²SCAN left them after a search in PBEsol, and corrected for its size", "program": "VASP 6.6.1, with our DFT code for the band gap and the permittivities, and pydefect 0.10.1 for the correction"}, "notes": ["Charges from +1 to −1 were calculated, in a supercell of 84 atoms whose images lie 11.1 Å apart. There, at one mean-value k-point, away from Γ, VASP relaxed nine defect structures with PBEsol, and then, with r²SCAN, the best at each charge that the defect held. A relaxation stops, often at its first step in the second functional, once it is predicted to gain under 4 meV more in the first or 8 meV in the second, and that gain is counted. One that runs out of steps may have up to 50 meV left. The size correction (after Kumagai and Oba) uses a static permittivity of 16.3.", "Only the nearest neighbours are listed, so longer bonds may be left out.", "In our tests on nine oxides of Zn, Cd or main-group metals, DD-RSH-CAM's gap was always wider than the measured one, by 0.7 eV on average. So this gap may be too wide, and levels may lie nearer one edge or both than is given.", "The remaining notes are on the crystal's structure and ground state.", "The gap in r²SCAN is typically 20 to 30% too narrow, by our tests."], "caution": "Some of these results are doubtful; see the notes after them.", "structure": {"origin_choice": 2, "cell": {"a": 9.068}, "sites": [["Ca", "8a", 0.125, 0.125, 0.125], ["Sc", "16d", 0.5, 0.5, 0.5], ["O", "32e", 0.2662, 0.2662, 0.2662]], "relaxed_in": "r²SCAN", "starting_structure": "a calculated one from the Open Quantum Materials Database"}, "values": {"host_band_gap_eV": 7.39, "stable_charges": [1, 0], "further_charges_may_be_stable": true, "transition_levels": [{"charges": "+1/0", "above_valence_band_eV": 7.16, "below_conduction_band_eV": 0.23}]}, "ground_state": {"method": "r²SCAN", "program": "our DFT code", "energy_above_hull_meV_per_atom": 25, "magnetic_order": "none"}, "notes_on_the_results": {"notes": ["VASP then ran DD-RSH-CAM on two of the defect's structures and on the perfect cell, with the atoms held. Those are the states that were stable in r²SCAN or might become so, with any other spin that lay lowest in PBEsol but that neither of the two could hold, and the hybrid hasn't tested any other charge. The valence-band top is the perfect cell's highest level, moved by r²SCAN's step from its k-point to the true top, and the gap of 7.4 eV is DD-RSH-CAM's by our DFT code. DD-RSH-CAM's share of exact exchange falls from 100% at short range to 26% at long range, which is the inverse of the crystal's electronic permittivity, and is half way between at 0.3 Å.", "As the Fermi level rises through the gap, the defect's charge goes from +1 to 0. (+1/0) lies 7.16 eV above the valence-band top and 0.23 eV below the conduction-band bottom. No negative state was found to be stable in the gap (but no starting structure put a second electron into the first one's distortion).", "Counting from the valence-band top, the study from r²SCAN's energies, in HSE06's gap of 5.6 eV, has (+1/0) at 5.41 eV. That puts (+1/0) 0.16 eV below HSE06's conduction-band bottom. That study's energy at a charge of 0 isn't plain r²SCAN's, whose self-interaction tends to spread a carrier. The trapped electron's energy is taken from its orbital, as calculated in the same structure without that carrier. Not all of that study's levels are settled.", "At a charge of +1, it has 4 O at 2.03 Å, where Ca had 4 O at 2.22 Å. At a charge of 0, with one unpaired electron and 63% of the atoms' spin on one Sc, it has 4 O at 2.11 Å, where Ca had 4 O at 2.22 Å.", "Where Sc has a partly filled d or f shell, its levels are less sure, since its structures and spins come from semilocal functionals, and a hybrid too can misplace such a shell. At a charge of −1 the extra electrons spread widely from each of the search's usual starting structures that settled in PBEsol, whose conduction band lies too low. So three distorted starting structures were relaxed again at a k-point where that band lies 0.33 eV higher. None gave a settled structure with those electrons localised in the gap. A DX centre isn't ruled out.", "The remaining notes are on the crystal's structure and ground state.", "The crystal lies 25 meV per atom above another structure of this formula, a measured one (COD 1528585) in space group Pnma."], "on_the_method": {"known_error": "This sort of defect wasn't checked systematically, but donors' levels deeper than 0.1 eV were 0.4 eV from measured ones on average, and anion vacancies' 0.2 eV."}}, "run_times": {"this_property": ["Our DFT code, r²SCAN DFPT permittivity and Born charges with their ground state (14 atoms, 4×4×4 k-mesh, further k-points of its own for the field's response): 19 s on 4 vCPUs (AMD EPYC).", "Our DFT code, RPA@r²SCAN dielectric matrix at one q-point with its ground state (14 atoms, 4 k-points, 778 empty bands, 150 eV screening cutoff): 15 s on 16 vCPUs (Intel Xeon).", "Our DFT code, DD-RSH-CAM single point (14 atoms, 3×3×3 k-mesh): 20 s on 16 vCPUs (Intel Xeon).", "Our DFT code, DD-RSH-CAM's screened stand-in single point with band energies (14 atoms, 3×3×3 k-mesh, bands at 1 k-point): 22 s on 16 vCPUs (Intel Xeon).", "Our DFT code, r²SCAN single point (14 atoms, 4×4×4 k-mesh): 6 s on 4 vCPUs (Intel Xeon).", "Our DFT code, HSE06 single point with band energies (14 atoms, 3×3×3 k-mesh, bands at 1 k-point): 11 s on 16 vCPUs (Intel Xeon).", "Our DFT code, r²SCAN single point with band energies (14 atoms, 5×5×5 k-mesh, bands at 4 k-points): 6 s on 4 vCPUs (Intel Xeon).", "Our DFT code, r²SCAN DFPT Γ-point phonons, permittivity and Born charges with their ground state (14 atoms, 4×4×4 k-mesh, further k-points of its own for the field's response): 21 s on 16 vCPUs (AMD EPYC).", "pydefect, finite-size charge corrections, 15 runs: 2 s each on 4 vCPUs, summing to 30 s.", "Its runs, timed or not, include those on the perfect crystal, and the semilocal search for the defect's structures."]}}